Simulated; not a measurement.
{"formula": "CsClO3", "space_group": "R3m", "property": "refractive index and optical absorption", "method": {"name": "r²SCAN by independent particles, moved to HSE06's gap, without excitons, local fields, phonons or spin–orbit coupling", "program": "dft", "known_error": "In our tests on 54 crystals with direct gaps over 1.2 eV, it missed the refractive index measured below the gap by 3% on average, while Abbe numbers were about a quarter too high, and absorption near the edge was often only half the measured."}, "notes": ["Local fields, which are strong in a molecule or a molecular ion, would lower the index most along its bonds, and can halve the birefringence.", "The onsets share the error of HSE06's gap. In our tests on 19 crystals other than halides to which it gave over 6 eV, HSE06 missed the measured gap, mostly an edge of absorption, by 0.65 eV on average, and was usually too narrow.", "Coordinates of k are in the reciprocal axes of the conventional cell.", "The remaining notes are on the crystal's structure and ground state.", "The gap in r²SCAN is typically 20 to 30% too narrow, by our tests."], "values": {"refractive_index_at_long_wavelengths": 1.62, "electronic_permittivity": 2.64, "refractive_index_at_589_nm": 1.64, "refractive_index_at_589_nm_by_polarisation": {"across c": 1.69, "along c": 1.54}, "birefringence_at_long_wavelengths": 0.143, "birefringence_at_589_nm": 0.15, "abbe_number": 59, "onset_of_direct_absorption_at_1_per_μm_eV": 6.99, "onset_above_band_gap_eV": 0.0, "onset_of_direct_absorption_at_10_per_μm_eV": 7.24, "direct_absorption_at_589_nm_per_μm": 0, "efficiency_of_an_ideal_solar_cell_0.5_μm_thick_by_direct_absorption_percent": 0.0}, "structure": {"cell": {"a": 6.434, "c": 8.211}, "sites": [["Cs", "3a", 0, 0, 0], ["Cl", "3a", 0, 0, 0.4644], ["O", "9b", 0.1241, 0.8759, 0.3953]], "relaxed_in": "r²SCAN", "starting_structure": "a measured one from the Crystallography Open Database"}, "measured": ["The measured refractive index is 1.508, for light polarised along c, on a powder (Swanson et al., NBS Circular 539, 1959).", "The measured refractive index is 1.587, for light polarised in the basal plane, on a powder (Swanson et al., NBS Circular 539, 1959).", "An index that is measured with visible or near-infrared light lies above its long-wavelength limit, and the more so the nearer the light is to the gap."], "ground_state": {"method": "r²SCAN", "program": "dft", "energy_above_hull_meV_per_atom": 90, "magnetic_order": "none"}, "notes_on_the_results": {"notes": ["Every transition is moved up by 1.20 eV, which makes the least direct gap 6.99 eV, as in HSE06. That is also its band gap.", "The transition across r²SCAN's least direct gap, at the zone-boundary point k = (0, 0, 1.5), is allowed: its Kane energy 2|p|²/m is 2.09 eV, as a mean over polarisations (3.1 across c and 0.00 along c). That is summed over the 2 transitions within about 0.03 eV of the lowest.", "Some polarisation reaches 1 per μm at 6.99 eV, and at 7.26 eV all of them do, a spread of 0.27 eV. By axis, it is first reached at 6.99 eV across c and 7.26 eV along c.", "Up to 14 eV, the mean ε₂, smoothed, has peaks of 2.7 at 7.8 eV and 4.1 at 10.3 eV."]}, "run_times": {"this_property": ["HSE06 single point with band energies (5 atoms, 54 k-points, bands at 2 k-points): 7 s on 16 vCPUs (AMD EPYC).", "r²SCAN single point with independent-particle optics, 2 runs (5 atoms, 196 k-points): 8 s (1 k-point for the optics, 14 empty bands) and 68 s (22 empty bands) on 4 vCPUs (AMD EPYC).", "Together these used 6.9 vCPU-minutes."]}}